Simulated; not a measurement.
{"material": "amorphous Si₂N₂O", "defect": "In in place of Si", "method": "These results are calculated by density functional theory, in the hybrid HSE06 unless a key names another functional. The film is modelled by 6 periodic cells, with no surface, which were chosen from 32 for a low energy, a wide gap and few dangling bonds. First the learned potential PET-MAD-S 1.6 quenched 1 from the melt at about 60 K/ps, with springs to keep hot anions from pairing; learned NEP potentials quenched 5 from the melt at about 4 K/ps and a chosen density, with springs against gas molecules, and the learned PET-MAD-S 1.6 annealed those. r²SCAN then aged each by keeping whichever of over 100 local disturbances lowered it, and r²SCAN+rVV10 relaxed it to zero stress. Plain r²SCAN then relaxed its atoms once more. Each site is a random Si atom of a cell. The film only relaxes about the defect, and isn't melted or annealed with it, so an impurity that was there during growth may be bonded otherwise. Our plane-wave PAW DFT code relaxed each charge at fixed volume and spin, first in r²SCAN (500 eV) from distorted starts and from the neighbouring charges' structures, and then in HSE06 (450 eV) from the best of those, at the k-point (¼, ¼, ¼), with Γ too for the band edges. Spin–orbit coupling and zero-point motion are left out. Charged cells have Kumagai and Oba's correction, and vertical levels that of Gake et al., both in our own code, with the film's dielectric constants from perturbation theory in r²SCAN, at Γ in one to three of its cells.", "known_error": "In our tests, mostly on vacancies, H and main-group guests in oxides and nitrides, a site's thermodynamic level in HSE06 moved by 0.05 eV in VASP at the same structures (root mean square), by 0.2 in a cell four times as large, and by 0.2 with 60% more starts, which moved a mean of six sites by 0.1. Most hardly moved, and a few by 1 eV or more. Those starts moved HSE06's vertical levels by 0.4 eV, and formation energies in both HSE06 and r²SCAN by 0.2, apart from two sites in Si₃N₄. Where we compared them, HSE06's gaps of such cells lay from about 1.5 eV under measured ones (SiO₂ and AlN) to about 1 over (Nb₂O₅), so whether a level near an edge is in a real film's gap isn't settled.", "check_against_measurements": "We found no measured level of an identified defect in an amorphous nitride. In HSE06, eleven vertical levels in amorphous oxides were 0.9 eV from measured absorption, photoemission and detrapping energies (root mean square), which misses our bar of 0.6, though an absorption also has the attraction that these leave out. The error in a change was 1.2 eV, against 2.1 for predicting none. HSE06's thermodynamic levels in two silicate glasses failed against redox potentials in melts: under 80% of pairs were in order, and changes were worse than predicting none. A melt compensates each charge and these cells don't, and the errors follow the defect's charge, by about 1 eV for each unit.", "definitions": "A level is the Fermi level at which two relaxed charges are equal in energy, whatever barrier lies between them. A vertical level keeps the atoms of its first charge, and has no attraction between electron and hole. Each method's edges are its own highest filled and lowest empty levels of the same cell with nothing added. They can be tail states, and they and the film's own traps can lie on the miscoordinated atoms that a fast quench leaves. U is the level at which a charge gains an electron less that at which it loses one. It is given only at sites where every carrier is on or beside the defect, and the spin on the In changes in both steps with no bond between anions made or broken, so its mean needn't be the difference of the mean levels. A carrier counts as spread if under about half of it lies in a sphere of 15 atoms' volume. So small a cell can't hold a shallow, hydrogen-like state. A state with no unpaired electron is spin-restricted. Each method has its own state of each charge, which is the lowest that it found, except that one with a spread carrier has to be 0.7 eV lower to count, and one with a carrier trapped elsewhere 0.5 eV. Charges that weren't tried can be lower, as the film itself can trap further carriers. A bond is any contact within 0.45 Å of the covalent radii's sum that no third atom bridges at over 80°. Formation energies have the Fermi level at the method's own valence edge, and exchange atoms with tetragonal In and Si. They leave out what the glass itself gained, where undoing the defect shows a gain. If the In held all the change, its formal valence would be the charge plus 4.", "charges_tried": ["0", "−1", "−2"], "charges_left_out_as_too_large_for_the_cell": ["−3"], "sites": 6, "levels": [{"charges": "0/−1", "above_valence_edge_in_hse06_ev": {"mean": 0.78, "standard_deviation": 0.41, "sites": 6}, "below_conduction_edge_in_hse06_ev": {"mean": 3.91, "standard_deviation": 0.56, "sites": 6}, "above_valence_edge_by_site_in_hse06_ev": [0.77, 0.67, 0.92, 0.24, 0.6, 1.46], "above_valence_edge_where_all_carriers_are_on_or_beside_the_defect_in_hse06_ev": {"mean": 0.74, "standard_deviation": 0.52, "sites": 4}, "above_valence_edge_in_r2scan_ev": {"mean": 0.31, "standard_deviation": 0.29, "sites": 6}, "notes_on_hse06": ["At 4 of the 6 sites the spin changes on the atoms beside the In, and hardly on the In itself.", "At 2 of the 6 sites a carrier lies mainly on the film's atoms beyond the defect's first neighbours at charge 0, in a trap that the film has anyway or that the defect made."]}, {"charges": "−1/−2", "above_valence_edge_in_hse06_ev": {"mean": 4.37, "standard_deviation": 0.69, "sites": 6}, "below_conduction_edge_in_hse06_ev": {"mean": 0.32, "standard_deviation": 0.47, "sites": 6}, "above_valence_edge_by_site_in_hse06_ev": [4.97, 4.53, 3.23, 4.94, 4.71, 3.83], "above_valence_edge_where_all_carriers_are_on_or_beside_the_defect_in_hse06_ev": {"mean": 4.29, "standard_deviation": 0.93, "sites": 3}, "above_valence_edge_in_r2scan_ev": {"mean": 3.62, "standard_deviation": 0.73, "sites": 6}, "notes_on_hse06": ["At 3 of the 6 sites a carrier lies mainly on the film's atoms beyond the defect's first neighbours at charge −2, in a trap that the film has anyway or that the defect made.", "At 1 of the 6 sites the spin changes on the atoms beside the In, and hardly on the In itself.", "At 1 of the 6 sites it lies above the conduction edge, so charge −2 is at best metastable."]}], "vertical_levels": [{"from_charge": "0", "to_charge": "−1", "above_valence_edge_in_hse06_ev": {"mean": 1.91, "standard_deviation": 0.49, "sites": 4}, "below_conduction_edge_in_hse06_ev": {"mean": 2.77, "standard_deviation": 0.55, "sites": 4}, "above_valence_edge_by_site_in_hse06_ev": [null, 1.8, null, 1.51, 1.71, 2.63], "notes_on_hse06": ["At 2 of the 6 sites there is no value, as a carrier lay away from the defect, the orbital nearest the gap wasn't the defect's, the changed state wasn't found on it, or a calculation failed. The mean leaves such sites out."]}, {"from_charge": "−1", "to_charge": "0", "above_valence_edge_in_hse06_ev": {"mean": 0.45, "sites": 1}, "below_conduction_edge_in_hse06_ev": {"mean": 4.17, "sites": 1}, "above_valence_edge_by_site_in_hse06_ev": [null, null, null, null, null, 0.45], "notes_on_hse06": ["At 5 of the 6 sites there is no value, as a carrier lay away from the defect, the orbital nearest the gap wasn't the defect's, the changed state wasn't found on it, or a calculation failed. The mean leaves such sites out."]}, {"from_charge": "−1", "to_charge": "−2", "above_valence_edge_in_hse06_ev": {"mean": 4.74, "sites": 1}, "below_conduction_edge_in_hse06_ev": {"mean": -0.51, "sites": 1}, "above_valence_edge_by_site_in_hse06_ev": [null, null, 4.74, null, null, null], "notes_on_hse06": ["At 5 of the 6 sites there is no value, as a carrier lay away from the defect, the orbital nearest the gap wasn't the defect's, the changed state wasn't found on it, or a calculation failed. The mean leaves such sites out.", "At 1 of the 6 sites it lies within the conduction band."]}, {"from_charge": "−2", "to_charge": "−1", "above_valence_edge_in_hse06_ev": {"mean": 2.31, "standard_deviation": 1.47, "sites": 3}, "below_conduction_edge_in_hse06_ev": {"mean": 2.27, "standard_deviation": 1.18, "sites": 3}, "above_valence_edge_by_site_in_hse06_ev": [null, null, 0.67, 3.53, 2.72, null], "notes_on_hse06": ["At 3 of the 6 sites there is no value, as a carrier lay away from the defect, the orbital nearest the gap wasn't the defect's, the changed state wasn't found on it, or a calculation failed. The mean leaves such sites out."]}], "states_in_hse06": [{"charge": "0", "sites_by_where_its_carriers_lie": {"on or beside the defect": 4, "some trapped elsewhere in the film": 2}, "sites_where_it_is_the_lowest_of_the_charges_tried_somewhere_in_the_gap": 6, "sites_by_unpaired_electrons": {"1": 6}, "sites_by_element_with_most_spin": {"N": 6}, "the_guests_spin_and_bonds_are_of": "the 4 of these sites with no carrier elsewhere", "spin_on_the_added_In_where_the_state_has_unpaired_electrons": {"mean": 0.0, "standard_deviation": 0.0, "sites": 4}, "bonds_of_the_added_In": {"N": {"mean_number": 2.8, "mean_length_angstrom": 2.11}, "O": {"mean_number": 1.2, "mean_length_angstrom": 1.96}}, "formation_energy_in_r2scan_ev": {"mean": 5.23, "standard_deviation": 1.33, "sites": 6}}, {"charge": "−1", "sites_where_it_is_the_lowest_of_the_charges_tried_somewhere_in_the_gap": 6, "sites_by_unpaired_electrons": {"0": 6}, "bonds_of_the_added_In": {"N": {"mean_number": 2.7, "mean_length_angstrom": 2.08}, "O": {"mean_number": 1.3, "mean_length_angstrom": 2.0}}, "formation_energy_in_r2scan_ev": {"mean": 5.54, "standard_deviation": 1.15, "sites": 6}}, {"charge": "−2", "sites_by_where_its_carriers_lie": {"some trapped elsewhere in the film": 3, "on or beside the defect": 3}, "sites_where_it_is_the_lowest_of_the_charges_tried_somewhere_in_the_gap": 5, "sites_by_unpaired_electrons": {"1": 6}, "sites_by_element_with_most_spin": {"Si": 5, "In": 1}, "the_guests_spin_and_bonds_are_of": "the 3 of these sites with no carrier elsewhere", "spin_on_the_added_In_where_the_state_has_unpaired_electrons": {"mean": 0.22, "standard_deviation": 0.12, "sites": 3}, "bonds_of_the_added_In": {"N": {"mean_number": 3.0, "mean_length_angstrom": 2.17}, "O": {"mean_number": 1.0, "mean_length_angstrom": 2.05}, "Si": {"mean_number": 1.0, "mean_length_angstrom": 2.78}}, "formation_energy_in_r2scan_ev": {"mean": 9.15, "standard_deviation": 1.67, "sites": 6}}], "film": {"cells": 6, "atoms_in_a_cell": {"N": 44, "O": 22, "Si": 44}, "atoms_of_all_its_cells_by_number_of_bonds_in_r2scan": {"N": {"2": 3, "3": 257, "4": 4}, "O": {"2": 128, "3": 4}, "Si": {"4": 259, "5": 5}}, "density_in_r2scan_rvv10_g_per_cm3": 2.84, "static_dielectric_constant_in_r2scan": 6.31, "electronic_dielectric_constant_in_r2scan": 3.33, "gap_in_hse06_ev": 4.68, "gap_in_r2scan_ev": 3.73, "cells_found_to_trap_one_hole_stably_with_nothing_added_in_hse06": "6 of 6", "level_of_that_hole_above_valence_edge_in_hse06_ev": {"mean": 0.44, "standard_deviation": 0.3, "sites": 6}, "cells_found_to_trap_one_electron_stably_with_nothing_added_in_hse06": "6 of 6", "level_of_that_electron_above_valence_edge_in_hse06_ev": {"mean": 3.75, "standard_deviation": 0.5, "sites": 6}}, "run_times": ["a batch of r²SCAN relaxations in our DFT code, 77 runs (110 atoms): 11 to 663 s each on 16 vCPUs (AMD EPYC, Intel Xeon).", "a batch of r²SCAN single points in our DFT code, 6 runs (110 atoms): 8 to 13 s each on 16 vCPUs (AMD EPYC).", "a batch of HSE06 relaxations in our DFT code, 30 runs (110 atoms): 48 to 981 s each on 16 vCPUs (AMD EPYC).", "a batch of HSE06 single points in our DFT code, 11 runs (110 atoms): 23 to 176 s each on 16 vCPUs (AMD EPYC)."]}